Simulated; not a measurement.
{"conductor": "Rh (fcc)", "boundary": "Σ5 (210)[001] symmetric tilt boundary", "disorientation_deg": 36.9, "guest": "Ag", "series": ["The resistance that guests add to the Σ5 (210)[001] symmetric tilt boundary of Rh (fcc)", "The resistance that Ag adds to conductors' grain boundaries"], "method": "Landauer transmission at zero bias between two semi-infinite perfect crystals, from plane-wave PAW DFT in our DFT code, in r²SCAN, PBEsol and LAK (the meta-GGA of Lebeda, Aschebrock and Kümmel), all on one structure. The junction's potential comes from a slab of 59 atoms, with about 15 Å or more of each crystal, k-points that span 38 Å or more, a Gaussian smearing of 0.1 eV and no search for lower electronic states. Each crystal's potential comes from a bulk run of its own. The plane waves fade out smoothly around 450 eV in r²SCAN, 360 eV in PBEsol and 570 eV in LAK. The conductance per area, G, is averaged over the electrons' energies at 300 K, with the atoms at rest, and is summed over 801 inequivalent k-points in r²SCAN, which the program refined. With G₁ and G₂ the perfect crystals' ballistic conductances, the specific resistance is 1/G − (1/G₁ + 1/G₂)/2, a formula that takes the arriving electrons' directions to be randomised. 1 fΩ m² is 10⁻¹⁵ Ω m². Those sizes and methods are of the cell with 6.19 guests per nm². The clean boundary has the same cutoffs, in its own repeat.", "structure_found_by": "The clean boundary is flat, ordered and at 0 K. 1,798 trials on interatomic potentials, ranked by the learned potential PET-MAD, proposed its forms. r²SCAN relaxed the best in a periodic bicrystal, whose boundaries are about 13 Å apart, and this is the lowest that ended soundly, or the simplest that ties with it. It was then set between two perfect crystals at r²SCAN's lattice, which were held at the offset of that bicrystal's grains, and r²SCAN relaxed the 20 Å between them again, in a slab with about 7 Å or more of each. At 1.24 guests per nm², a learned potential proposed the guest's sites, r²SCAN relaxed 7 of them, and the lowest sound one was taken. Each denser cell starts from that site in a smaller repeat, with no new search, so it needn't be the lowest form at its coverage, and whether it would form wasn't calculated. Every cell was relaxed as a bicrystal with guests at one of its two boundaries, whose grains could part and slide, and then between perfect crystals as the clean one was. The guests are an ordered array, and not a random one. The dilute guest had no moment over 0.1 μB, so no cell has spin.", "tests": "On 15 ordered grain boundaries in 11 conductors, 25 Å of each crystal in the slab changed the resistance by at most 0.5%. Relaxing a region about 10 Å thicker around each of those boundaries changed its resistance by at most 2%. As a second code, SIESTA with TBtrans repeated 200 of our smaller ordered boundaries in PBEsol, on the same structures and by the same formula. Of those, 95 had a guest, and 183 were drawn at random. It gave no result on 2 more. Our DFT code's whole resistance differed from SIESTA's by a median 1.3%, and by at most 20%. In seven null tests, in which the guest was the host's own atom in a shaken supercell, the resistance came within 1.5% of the clean boundary's, and our margin for a real change is twice that. Without the refined run, what the guests add in the main method moved by a median 0.2% of the clean boundary's resistance, and by at most 3%, in 51 cells of 19 cases. A null test at copper's coherent twin was then 3.6% off, so without that run the margin is 7% at a boundary that reflects under a tenth.", "lab_check": "We found no usable measurement of what a known amount of an impurity adds to a boundary's resistance. On elemental metals' clean boundaries this method missed its lab check, as in earlier studies, since real polycrystals resisted up to several times as much.", "the_dilute_site": {"about": "In r²SCAN, PBEsol and RPBE, on r²SCAN's structures, scaled to each method's lattice, at a fixed length and at 0 K. A negative energy favours the boundary over the guest's lowest site in the bulk. In 20 tests, twice the area moved such an energy by about 0.04 eV on average (3 to 6% of the mean size), and by 0.2 eV at most. The lab check above isn't of these energies.", "sort": "in place of Rh", "distance_from_the_boundary's_plane_A": 0.04, "segregation_energy_eV": {"r²SCAN": -0.81, "PBEsol": -0.79, "RPBE": -0.78}}, "by_coverage": [{"guests_per_nm2": 1.24, "guests'_spacing_along_their_rows_and_between_those_A": [8.5, 9.5], "doubts": ["Some of these results are doubtful; see the notes after them."], "results": {"r²SCAN": {"specific_resistance_fOhm_m2": 0.352, "conductance_per_fOhm_m2": 1.288, "perfect_crystal's_ballistic_conductance_per_fOhm_m2": 2.35, "percent_of_channels_reflected": 45.3, "program's_estimate_of_the_k_sum's_error_in_the_conductance_percent": 0.7}, "PBEsol": {"specific_resistance_fOhm_m2": 0.357, "conductance_per_fOhm_m2": 1.275, "perfect_crystal's_ballistic_conductance_per_fOhm_m2": 2.34, "percent_of_channels_reflected": 45.5, "program's_estimate_of_the_k_sum's_error_in_the_conductance_percent": 0.8}, "LAK": {"specific_resistance_fOhm_m2": 0.347, "conductance_per_fOhm_m2": 1.3, "perfect_crystal's_ballistic_conductance_per_fOhm_m2": 2.37, "percent_of_channels_reflected": 45.1, "program's_estimate_of_the_k_sum's_error_in_the_conductance_percent": 0.7}}, "clean_boundary's_specific_resistance_fOhm_m2": {"r²SCAN": 0.309, "PBEsol": 0.317, "LAK": 0.302}, "added_resistance_fOhm_m2": {"r²SCAN": 0.043, "PBEsol": 0.04, "LAK": 0.046}, "added_as_percent_of_the_clean": {"r²SCAN": 14, "PBEsol": 12, "LAK": 15}, "agreement": "All 3 methods with a value have it raise the resistance, by 12% to 15%.", "in_r²SCAN": {"guest's_neighbours_within_1.25_times_its_shortest_bonds_A": {"Rh": [2.83, 2.83, 2.84, 2.84, 2.84, 2.84, 2.85, 2.85, 2.85, 2.85, 2.89, 2.89]}, "widening_over_the_clean_boundary_A": 0.03, "grains'_slide_from_the_start_A": 0.05, "largest_change_in_a_distance_under_3.5_A_from_the_start_A": 0.05, "guest's_Bader_charge_e": 0.07}, "notes_on_the_results": {"doubts": ["In r²SCAN and PBEsol and LAK this cell or the clean one lacks the second, refined self-consistent run, so their difference is less sure.", "In the transmission's longer slab r²SCAN leaves a force of 0.10 eV/Å on a relaxed atom."]}}, {"guests_per_nm2": 3.1, "guests'_spacing_along_their_rows_and_between_those_A": [4.7, 6.9], "doubts": ["Some of these results are doubtful; see the notes after them."], "results": {"r²SCAN": {"specific_resistance_fOhm_m2": 0.411, "conductance_per_fOhm_m2": 1.197, "perfect_crystal's_ballistic_conductance_per_fOhm_m2": 2.36, "percent_of_channels_reflected": 49.2, "program's_estimate_of_the_k_sum's_error_in_the_conductance_percent": 0.8}, "PBEsol": {"specific_resistance_fOhm_m2": 0.412, "conductance_per_fOhm_m2": 1.191, "perfect_crystal's_ballistic_conductance_per_fOhm_m2": 2.34, "percent_of_channels_reflected": 49.1, "program's_estimate_of_the_k_sum's_error_in_the_conductance_percent": 0.8}, "LAK": {"specific_resistance_fOhm_m2": 0.408, "conductance_per_fOhm_m2": 1.206, "perfect_crystal's_ballistic_conductance_per_fOhm_m2": 2.37, "percent_of_channels_reflected": 49.1, "program's_estimate_of_the_k_sum's_error_in_the_conductance_percent": 0.8}}, "clean_boundary's_specific_resistance_fOhm_m2": {"r²SCAN": 0.309, "PBEsol": 0.317, "LAK": 0.302}, "added_resistance_fOhm_m2": {"r²SCAN": 0.102, "PBEsol": 0.095, "LAK": 0.106}, "added_as_percent_of_the_clean": {"r²SCAN": 33, "PBEsol": 30, "LAK": 35}, "agreement": "All 3 methods with a value have it raise the resistance, by 30% to 35%.", "in_r²SCAN": {"guest's_neighbours_within_1.25_times_its_shortest_bonds_A": {"Rh": [2.83, 2.83, 2.83, 2.83, 2.84, 2.84, 2.85, 2.85, 2.87, 2.87, 2.9, 2.9]}, "widening_over_the_clean_boundary_A": 0.08, "grains'_slide_from_the_start_A": 0.06, "largest_change_in_a_distance_under_3.5_A_from_the_start_A": 0.07, "guest's_Bader_charge_e": 0.08}, "notes_on_the_results": {"doubts": ["In r²SCAN and PBEsol and LAK this cell or the clean one lacks the second, refined self-consistent run, so their difference is less sure.", "In the transmission's longer slab r²SCAN leaves a force of 0.11 eV/Å on a relaxed atom."]}}, {"guests_per_nm2": 6.19, "guests'_spacing_along_their_rows_and_between_those_A": [3.8, 4.3], "doubts": ["Some of these results are doubtful; see the notes after them."], "results": {"r²SCAN": {"specific_resistance_fOhm_m2": 0.552, "conductance_per_fOhm_m2": 1.025, "perfect_crystal's_ballistic_conductance_per_fOhm_m2": 2.36, "percent_of_channels_reflected": 56.6, "program's_estimate_of_the_k_sum's_error_in_the_conductance_percent": 0.8}, "PBEsol": {"specific_resistance_fOhm_m2": 0.547, "conductance_per_fOhm_m2": 1.027, "perfect_crystal's_ballistic_conductance_per_fOhm_m2": 2.34, "percent_of_channels_reflected": 56.2, "program's_estimate_of_the_k_sum's_error_in_the_conductance_percent": 0.7}, "LAK": {"specific_resistance_fOhm_m2": 0.555, "conductance_per_fOhm_m2": 1.024, "perfect_crystal's_ballistic_conductance_per_fOhm_m2": 2.37, "percent_of_channels_reflected": 56.9, "program's_estimate_of_the_k_sum's_error_in_the_conductance_percent": 0.8}}, "clean_boundary's_specific_resistance_fOhm_m2": {"r²SCAN": 0.309, "PBEsol": 0.317, "LAK": 0.302}, "added_resistance_fOhm_m2": {"r²SCAN": 0.243, "PBEsol": 0.229, "LAK": 0.254}, "added_as_percent_of_the_clean": {"r²SCAN": 79, "PBEsol": 72, "LAK": 84}, "agreement": "All 3 methods with a value have it raise the resistance, by 72% to 84%.", "in_r²SCAN": {"guest's_neighbours_within_1.25_times_its_shortest_bonds_A": {"Rh": [2.81, 2.81, 2.82, 2.82, 2.82, 2.82, 2.9, 2.9, 2.9, 2.9, 2.94, 2.94]}, "widening_over_the_clean_boundary_A": 0.18, "grains'_slide_from_the_start_A": 0.06, "largest_change_in_a_distance_under_3.5_A_from_the_start_A": 0.09, "guest's_Bader_charge_e": 0.07}, "notes_on_the_results": {"doubts": ["In r²SCAN and PBEsol and LAK this cell or the clean one lacks the second, refined self-consistent run, so their difference is less sure."]}}], "the_boundary": {"about": "In r²SCAN, for the clean boundary in the periodic bicrystal. A bond joins atoms within 3.24 Å. An atom is disturbed if its neighbours lie, as a root mean square, over a tenth of the shortest bond from their places in either grain.", "lattice_constants_A": [3.801, 3.801, 3.801], "energy_J_m2": 1.457, "excess_volume_A3_per_A2": 0.38, "repeat's_area_A2": 16.1, "the_boundary's_plane_is": "no mirror or glide plane", "disturbed_atoms_per_nm2": 31.0, "net_bonds_missing_per_nm2": 18.6, "shortest_distances_A": {"bicrystal": {"Rh–Rh": 2.37}, "bulk": {"Rh–Rh": 2.69}}}, "structure_at_6.19_guests_per_nm2": {"guest's_place_among_the_atoms_between_counted_from_0": 11, "repeat_in_the_plane_A": [[3.8006, 0.0, 0.0], [-1.9003, 4.2492, 0.0]], "lower_crystal": {"fills_the_heights_below_A": 3.118, "vectors_A": [[-3.8006, 0.0, 0.0], [-1.9003, -4.2492, 0.0], [-1.9003, -1.6997, 0.8498]], "atoms_A": [["Rh", 0.944, 3.44, 6.942]]}, "atoms_between_A": [["Rh", 0.944, 1.748, 3.538], ["Rh", 2.844, 0.042, 4.391], ["Rh", -0.956, 2.587, 5.246], ["Rh", 0.944, 0.896, 6.086], ["Rh", 0.944, 3.448, 6.92], ["Rh", 2.844, 1.746, 7.798], ["Rh", 0.944, 0.049, 8.636], ["Rh", 0.944, 2.606, 9.47], ["Rh", 2.844, 0.894, 10.366], ["Rh", -0.956, 3.403, 11.149], ["Rh", 0.944, 1.717, 11.973], ["Ag", 2.844, 0.008, 13.169], ["Rh", 0.944, 1.717, 14.364], ["Rh", -0.957, 3.402, 15.189], ["Rh", 2.844, 0.894, 15.972], ["Rh", 0.943, 2.605, 16.867], ["Rh", 0.943, 0.048, 17.701], ["Rh", 2.844, 1.744, 18.539], ["Rh", 0.943, 3.447, 19.417], ["Rh", 0.943, 0.894, 20.252], ["Rh", -0.957, 2.585, 21.092], ["Rh", 2.844, 0.04, 21.946], ["Rh", 0.943, 1.746, 22.8]], "upper_crystal": {"fills_the_heights_above_A": 23.219, "vectors_A": [[3.8006, 0.0, 0.0], [1.9003, 4.2492, 0.0], [1.9003, 1.6997, 0.8498]], "atoms_A": [["Rh", 0.943, 0.889, 20.245]]}}, "run_times": ["r²SCAN relaxation between two leads, in our DFT code, 2 runs (39 atoms): 35 to 64 s each on 16 vCPUs (AMD EPYC).", "r²SCAN relaxation of a bicrystal and its third vector, in our DFT code (150 atoms): 401 s on 32 vCPUs (Intel Xeon).", "r²SCAN relaxation of a bicrystal and its third vector, in our DFT code (150 atoms): 17 s on one H200.", "r²SCAN relaxation between two leads, in our DFT code, 2 runs (78 to 195 atoms): 106 to 1,551 s each on 32 vCPUs (Intel Xeon).", "r²SCAN transmission in our DFT code (295 atoms): 447 s on one H100.", "PBEsol transmission in our DFT code (295 atoms): 369 s on one H100.", "LAK transmission in our DFT code (295 atoms): 532 s on one H100.", "r²SCAN transmission in our DFT code, 2 runs (59 atoms): 372 to 547 s each on 16 vCPUs (AMD EPYC).", "PBEsol transmission in our DFT code, 2 runs (59 atoms): 280 to 576 s each on 16 vCPUs (AMD EPYC).", "LAK transmission in our DFT code, 2 runs (59 atoms): 400 to 1,242 s each on 16 vCPUs (AMD EPYC).", "r²SCAN relaxation of a bicrystal and its third vector, in our DFT code, 4 runs (30 to 60 atoms): 33 to 123 s each on 16 vCPUs (AMD EPYC, Intel Xeon).", "r²SCAN transmission in our DFT code (118 atoms): 1,100 s on 32 vCPUs (AMD EPYC).", "PBEsol transmission in our DFT code (118 atoms): 741 s on 32 vCPUs (AMD EPYC).", "LAK transmission in our DFT code (118 atoms): 1,033 s on 32 vCPUs (AMD EPYC)."]}